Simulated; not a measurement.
{"formula": "(NH4)2CdNi(SCN)6", "space_group": "P2_1/c", "property": "orbital make-up of the electronic states", "method": {"name": "r²SCAN+rVV10, with Löwdin's projections of the states", "program": "our DFT code", "known_error": "In our tests on 61 crystals, our DFT code and VASP agreed within 0.05 eV on a centre and 1 point on a share nine times in ten, but another choice of orbitals often changes a share by 10 to 60% of itself, and typically moves a centre by 0.1 eV, or by 0.3 for an early metal's d and 0.7 for a metal's p."}, "notes": ["Our DFT code projects the states on free atoms' orbitals, made orthogonal by Löwdin's method, and our own script averages over energy, so counts and shares are approximate.", "A shell's centre is the mean energy of the middle 80% of its filled states, over all its element's atoms, and its marks are the means around their 10% and 90% points. Its count includes its share of the bonds, so a formally empty shell has one too.", "What a shell has below the lowest energy that is counted, as in the 2s bands of N, O and F, is left out, so its count can be short.", "In our tests against measurement (in arXiv:1505.05245 and arXiv:2007.11150), r²SCAN put the d states of Zn and Cd 1.6 to 3.2 eV too high.", "Energies are from the valence-band top, and states are counted down to −12 eV, or −17 for Cd 4d. A shell may have gaps between its marks, so its centre is a mean and needn't be a level. Weight in a distant band can pull a mark far out, and the centre too.", "The shares of the highest filled and the lowest empty state are means over any states that are degenerate with them. Those within 0.3 eV can differ, since a flatter band nearby can outweigh that state.", "The rest of the states lies in shells that aren't named, such as most elements' outer s, or in no orbital, as between the atoms. Most metals' empty p shells aren't projected on, so their neighbours' counts and shares take in part of that weight.", "The remaining notes are on the crystal's structure and ground state.", "Without a U, the gap in r²SCAN+rVV10 of a compound with moments on an open d shell can be several times too narrow.", "r²SCAN+rVV10 can choose the wrong magnetic order, or give one to a crystal that really has none."], "caution": "The crystal's structure or ground state is in some doubt; see the notes after the results.", "values": {"filled_shells": {"Cd 4d": {"electrons_per_atom": 10.0, "centre_eV": -7.7, "lower_mark_eV": -8.1, "upper_mark_eV": -6.9}, "Ni 3d": {"electrons_per_atom": 8.2, "centre_eV": -1.78, "lower_mark_eV": -5.3, "upper_mark_eV": -0.4}, "C 2p": {"electrons_per_atom": 2.2, "centre_eV": -4.16, "lower_mark_eV": -5.5, "upper_mark_eV": -3.1}, "N 2p": {"electrons_per_atom": 3.8, "centre_eV": -5.1, "lower_mark_eV": -8.8, "upper_mark_eV": -0.8}, "H 1s": {"electrons_per_atom": 0.5, "centre_eV": -8.74, "lower_mark_eV": -8.9, "upper_mark_eV": -7.8}, "S 3p": {"electrons_per_atom": 4.4, "centre_eV": -2.42, "lower_mark_eV": -6.3, "upper_mark_eV": -0.4}}, "shares_within_0.3_eV_of_the_valence_band_top_percent": {"S 3p": 58, "N 2p": 21, "Ni 3d": 17, "Cd 4d": 2, "C 2p": 1, "the rest": 1}, "shares_within_0.3_eV_of_the_conduction_band_bottom_percent": {"Ni 3d": 77, "N 2p": 6, "S 3p": 2, "C 2p": 2, "the rest": 11}, "shares_of_the_highest_filled_state_percent": {"S 3p": 50, "Ni 3d": 30, "N 2p": 17, "Cd 4d": 1, "C 2p": 1, "the rest": 1}, "shares_of_the_lowest_empty_state_percent": {"Ni 3d": 76, "N 2p": 6, "C 2p": 4, "S 3p": 3, "the rest": 11}, "other_spins_edge_below_the_valence_band_top_eV": 0.13, "other_spins_edge_above_the_conduction_band_bottom_eV": 0.37, "top_and_bottom_have_opposite_spins": false}, "structure": {"cell": {"a": 8.607, "b": 8.587, "c": 14.025, "beta": 122.24}, "sites": [["Cd", "2a", 0, 0, 0], ["Ni", "2d", 0.5, 0, 0.5], ["C", "4e", 0.1141, 0.0402, 0.2682], ["C", "4e", 0.2269, 0.6532, 0.0599], ["C", "4e", 0.4131, 0.187, 0.0871], ["N", "4e", 0.2483, 0.1439, 0.7228], ["N", "4e", 0.26, 0.0228, 0.3486], ["N", "4e", 0.3555, 0.6149, 0.0581], ["N", "4e", 0.4466, 0.2062, 0.5499], ["H", "4e", 0.1533, 0.1518, 0.6374], ["H", "4e", 0.1903, 0.0932, 0.7634], ["H", "4e", 0.2969, 0.2528, 0.7547], ["H", "4e", 0.3577, 0.0755, 0.7381], ["S", "4e", 0.0469, 0.6988, 0.066], ["S", "4e", 0.0881, 0.5736, 0.3459], ["S", "4e", 0.3653, 0.0403, 0.1428]], "relaxed_in": "r²SCAN+rVV10", "starting_structure": "a measured one from the Crystallography Open Database"}, "ground_state": {"method": "r²SCAN+rVV10", "program": "our DFT code", "energy_above_hull_meV_per_atom": 181, "magnetic_order": "ferromagnetic", "kind_of_order_is_decided_in_this_method": false}, "notes_on_the_results": {"notes": ["The remaining notes are on the crystal's structure and ground state.", "The magnetic order is undecided, since the lowest states are too close to rank with confidence. The spins lie 8.2 Å or more apart and hardly couple, so they would be paramagnetic at all but the lowest temperatures.", "The gap depends on the order: in r²SCAN+rVV10 and on the same k-points, another state, with opposed spins and no net moment, has a gap that is 0.08 eV wider."]}, "run_times": {"this_property": ["Our DFT code, r²SCAN+rVV10 single point with density of states (60 atoms, 3×3×3 k-mesh, 245-point k-mesh for the density of states, spin-polarised): 4.9 min on 16 vCPUs (AMD EPYC)."]}}